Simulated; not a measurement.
{"formula": "Zr4Ir7Ge6", "space_group": "Im-3m", "property": "relaxed structure and formation energy", "method": {"name": "r²SCAN", "program": "our DFT code", "known_error": "On alloys and other crystals with few anions or none in our tests, it missed measured formation enthalpies by 0.05 eV per atom and volumes by 1.5% on average. Its competing phases and elements may have used any of our builds. Put on one zero, their energies agreed within 0.13 meV per atom in nine of ten, but about one magnetic run in fifty ended in another state."}, "notes": ["A learned potential took the relaxation's first steps, and DFT finished it. No distortion of lower symmetry was looked for, except any that an order of spins or orbitals brings, so the crystal may be unstable against one.", "The values with spin–orbit coupling rest on a further run, with no atom moved. All the others leave it out. In our tests on six compounds, our DFT code and VASP differed by 0.01 eV per atom on average in the coupling's effect on the formation energy.", "The hull is built from a list of measured and predicted phases of these elements, in the same method. Most of those were relaxed by a learned potential and then loosely by DFT, which in a few left the potential's cell as it was.", "In our tests the cohesive energies of 22 transition metals missed by 0.4 eV per atom on average, and a compound carries its elements' errors in proportion.", "The states at the Fermi level are averaged over about 0.1 eV.", "A label such as Ir1 counts that element's sites, in the structure's order.", "The formation energy is relative to ω-Zr (lower in r²SCAN than its usual form), fcc Ir and diamond Ge.", "Our list of phases has no other structure of this formula, so none was compared."], "values": {"formation_energy_eV_per_atom": -0.84, "energy_above_hull_meV_per_atom": 0, "cohesive_energy_eV_per_atom": 6.48, "band_gap_eV": 0.0, "states_at_fermi_level_per_eV_per_atom": 0.2, "unenhanced_sommerfeld_coefficient_mJ_per_K2_per_mol_of_atoms": 0.48, "density_g_per_cm3": 13.0, "volume_Å3_per_atom": 16.13, "magnetic_order": "none", "formation_energy_with_spin_orbit_eV_per_atom": -0.821, "band_gap_with_spin_orbit_eV": 0.0, "states_at_fermi_level_with_spin_orbit_per_eV_per_atom": 0.22, "dimensions_of_bonding": 3, "is_polar": false, "nearest_neighbours_Å": {"Ir–Ge": 2.55, "Zr–Ir": 2.89}, "neighbours": {"Zr": "6 Ir at 2.89 Å and 6 Ge at 2.94 Å [distorted cuboctahedron]", "Ir1": "6 Ge at 2.58 Å [octahedron]", "Ir2": "4 Ge at 2.55 Å, 4 Ir at 2.89 Å and 4 Zr at 2.89 Å [cuboctahedron]", "Ge": "5 Ir (4 at 2.55 and 1 at 2.58 Å) and 4 Zr at 2.94 Å"}, "shortest_distances_of_other_pairs_Å": {"Ge–Ge": 3.03}, "lowest_mixture_of_other_formulas": [{"formula": "ZrIrGe", "space_group": "Pnma", "share_of_atoms": 0.618, "formation_energy_eV_per_atom": -0.968, "structure_is_from": "the Materials Project"}, {"formula": "Ir4Ge5", "space_group": "P-4c2", "share_of_atoms": 0.265, "formation_energy_eV_per_atom": -0.355, "structure_is_from": "the Materials Project"}, {"formula": "ZrIr3", "space_group": "Pm-3m", "share_of_atoms": 0.118, "formation_energy_eV_per_atom": -0.802, "structure_is_from": "the Materials Project"}], "energy_above_that_mixture_meV_per_atom": -54}, "structure": {"cell": {"a": 8.186}, "sites": [["Zr", "8c", 0.25, 0.25, 0.25], ["Ir", "2a", 0, 0, 0], ["Ir", "12d", 0.25, 0, 0.5], ["Ge", "12e", 0.3148, 0, 0]], "relaxed_in": "r²SCAN", "before_relaxation": {"source": "a calculated one from the Alexandria database", "space_group": "Im-3m", "cell": {"a": 8.248}, "sites": [["Zr", "8c", 0.25, 0.25, 0.25], ["Ir", "2a", 0, 0, 0], ["Ir", "12d", 0.25, 0, 0.5], ["Ge", "12e", 0.3138, 0, 0]]}}, "notes_on_the_results": {"notes": ["The relaxed crystal is itself among the listed phases, one built by analogy with a form of Zr₄Co₇Ge₆.", "No lower state came from starting with parallel spins."]}, "run_times": {"relaxation_and_ground_state": ["The learned potential PET-MAD, first guess at the structure, which DFT may not use (17 atoms): 14 s on 4 vCPUs (Intel Xeon).", "Our DFT code, r²SCAN single point, 5 runs (17 atoms): from 8 s (32 k-points, spin-polarised) to 14 s (7×7×7 k-mesh) on 4 vCPUs (AMD EPYC), summing to 47 s.", "Our DFT code, r²SCAN relaxation (17 atoms, 6×6×6 k-mesh, 4 steps): 8 s on 16 vCPUs (AMD EPYC).", "Our DFT code, r²SCAN single point with band energies (17 atoms, 6×6×6 k-mesh, bands at 50 k-points): 9 s on 16 vCPUs (AMD EPYC).", "Our DFT code, r²SCAN single point with density of states (17 atoms, 4×4×4 k-mesh, 8×8×8 k-mesh for the density of states): 10 s on 4 vCPUs (AMD EPYC).", "Our DFT code, r²SCAN+SOC single point with density of states (17 atoms, 4×4×4 k-mesh, 8×8×8 k-mesh for the density of states): 19 s on 16 vCPUs (AMD EPYC).", "Together these used 14 vCPU-minutes."]}}